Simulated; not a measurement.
{"formula": "Cu2AsPO7", "space_group": "Cm", "property": "electric field gradients and quadrupole couplings", "method": {"name": "r²SCAN+U (U = 3 eV on Cu)", "program": "dft", "known_error": "In our tests on 74 crystals, none a known magnet or with a U, 83 quadrupole couplings lay typically 10% from the measured ones, but small ones can be far off, and in four salts with nearly degenerate d orbitals Fe's Mössbauer splittings were mostly 1.6 to 3 times too large."}, "notes": ["The gradients are for atoms at rest. Vzz is the tensor's principal value of largest size. A coupling is the size of eQVzz/h, for the isotope's tabulated quadrupole moment Q (Stone, IAEA, INDC(NDS)-0833, 2021). A site's number counts its element's sites in the structure's order.", "The gradients are those of the magnetic state, whose order, uneven filling of the orbitals or slight distortion can give a site a gradient or an asymmetry that the structure's symmetry forbids. Where it makes a site's atoms differ, the largest is given. An NQR line leaves out the hyperfine field of that order, which would split it.", "The remaining notes are on the crystal's structure and ground state.", "In our tests on ten oxides and oxychlorides of divalent Cu, the gap in r²SCAN with a U missed measured ones by 0.4 eV on average, and was from 1.0 too narrow to 0.4 too wide.", "r²SCAN+U can choose the wrong magnetic order, or give one to a crystal that really has none."], "caution": "Some of these results are doubtful; see the notes after them.", "structure": {"cell": {"a": 6.963, "b": 8.175, "c": 4.748, "beta": 110.02}, "sites": [["Cu", "4b", 0, 0.1882, 0], ["As", "2a", 0.2807, 0, 0.6212], ["P", "2a", 0.6903, 0, 0.4389], ["O", "2a", 0.1112, 0, 0.2711], ["O", "2a", 0.5217, 0, 0.5933], ["O", "2a", 0.8893, 0, 0.7197], ["O", "4b", 0.1798, 0.3457, 0.2605], ["O", "4b", 0.2703, 0.1689, 0.8126]], "relaxed_in": "r²SCAN+U (U = 3 eV on Cu)", "starting_structure": "a calculated one from the Open Quantum Materials Database"}, "values": {"sites": {"Cu": {"Vzz_1e21_V_per_m2": -19.3, "asymmetry": 0.51, "Vzz_axis": "at 82° to its shortest bond (to O)", "isotope": "63Cu", "quadrupole_coupling_size_MHz": 103, "highest_NQR_line_MHz": 53.7}, "As": {"Vzz_1e21_V_per_m2": 16.1, "asymmetry": 0.1, "isotope": "75As", "quadrupole_coupling_size_MHz": 121, "highest_NQR_line_MHz": 60.7}, "P": {"Vzz_1e21_V_per_m2": 5.32, "asymmetry": 0.45}, "O1": {"Vzz_1e21_V_per_m2": 13.4, "asymmetry": 0.59, "isotope": "17O", "quadrupole_coupling_size_MHz": 8.27, "highest_NQR_line_MHz": 2.34}, "O2": {"Vzz_1e21_V_per_m2": 16.2, "asymmetry": 0.1, "isotope": "17O", "quadrupole_coupling_size_MHz": 10.0, "highest_NQR_line_MHz": 3.0}, "O3": {"Vzz_1e21_V_per_m2": 9.04, "asymmetry": 0.88, "isotope": "17O", "quadrupole_coupling_size_MHz": 5.59, "highest_NQR_line_MHz": 1.51}, "O4": {"Vzz_1e21_V_per_m2": 10.5, "asymmetry": 0.48, "isotope": "17O", "quadrupole_coupling_size_MHz": 6.52, "highest_NQR_line_MHz": 1.88}, "O5": {"Vzz_1e21_V_per_m2": 13.9, "asymmetry": 0.66, "isotope": "17O", "quadrupole_coupling_size_MHz": 8.6, "highest_NQR_line_MHz": 2.41}}}, "ground_state": {"method": "r²SCAN+U", "program": "dft", "energy_above_hull_meV_per_atom": 10, "magnetic_order": "antiferromagnetic"}, "notes_on_the_results": {"notes": ["By Löwdin's projections, Cu's d orbitals hold 9.21 electrons, and dxy + dx²−y² − (dxz + dyz)/2 − dz² is −0.71, with z along the axis of Vzz. These counts move charge from anions to cations, so they compare only between sites with like neighbours, and to about 0.03 electron. A positive imbalance makes Vzz more positive, but uneven p orbitals, which aren't counted, often outweigh it.", "Where the asymmetry is near 1, Vzz's sign and axis say little.", "The remaining notes are on the crystal's structure and ground state.", "The crystal's relaxation moved far from the starting structure.", "The electrons with a U may settle in several states, and this is the lowest that a search found in this cell."]}, "run_times": {"this_property": ["r²SCAN+U single point with electric field gradients (22 atoms, 162 k-points, spin-polarised): 39 s on 16 vCPUs (AMD EPYC).", "r²SCAN+U single point (22 atoms, 162 k-points, spin-polarised): 52 s on 16 vCPUs (AMD EPYC).", "Together these used 24 vCPU-minutes."]}}